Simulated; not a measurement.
{"series": "Exchange of X in SiMe2X2 with HF, in the gas", "what_changes": "the ligand X", "about": "These values are gathered from the members' own records, and the series may have further members that aren't given here. A pair of members is compared in the methods that have both. The methods disagree on it if two put it in opposite orders, each by more than any stated margin, and it's otherwise too close to tell if one is within that margin. Signs are counted likewise. A percentage is null where the mean size is within the margin. Agreement between methods doesn't show that they're right.", "quantities": [{"quantity": "the reaction's enthalpy at 298 K, in kJ/mol", "methods_and_checks": ["Single points, in Gaussian bases, on PBE0-D3(BJ) structures, with shared vibrational and spin–orbit terms. CCSD(T) is in a triple-zeta basis, with MP2's correction to quadruple zeta. A member may never have been made. The check that follows covers only the members that are marked as within it. On 30 measured exchange enthalpies (nearly all the mean, per ligand, of replacing all of a centre's halides, methyls or hydrides with HF or water), ωB97M-V is off by a mean of 5 kJ/mol (11%), and passes the marks that were set beforehand."], "members": [{"member": "SiH2Me2 (X = H)", "note": "It's within the check.", "ωB97M-V": -134.1, "PBE0-D3(BJ)": -123.6, "r²SCAN-D4": -139.5, "ωB97M(2)": -132.3, "CCSD(T)": -133.5}, {"member": "SiMe2Cl2 (X = Cl)", "note": "It's within the check.", "ωB97M-V": -45.7, "PBE0-D3(BJ)": -37.7, "r²SCAN-D4": -47.9, "ωB97M(2)": -45.7, "CCSD(T)": -47.3}, {"member": "SiMe2(NMe2)2 (X = NMe2, dimethylamido)", "ωB97M-V": -93.0, "PBE0-D3(BJ)": -87.6, "r²SCAN-D4": -97.4, "ωB97M(2)": -92.3, "CCSD(T)": -91.3}, {"member": "SiMe2(OMe)2 (X = OMe, methoxo)", "ωB97M-V": -42.3, "PBE0-D3(BJ)": -41.2, "r²SCAN-D4": -45.1, "ωB97M(2)": -41.2, "CCSD(T)": -40.3}], "agreement": {"margin": 4.0, "all methods": {"on_each_member's_sign": {"agree": 4, "disagree": 0}, "on_each_pair's_order": {"agree": 5, "disagree": 0, "too_close_to_tell": 1}}, "PBE0-D3(BJ) against ωB97M-V": {"on_each_member's_sign": {"agree": 4, "disagree": 0}, "on_each_pair's_order": {"agree": 5, "disagree": 0, "too_close_to_tell": 1}, "mean_difference": 6.25, "mean_absolute_difference_as_percent_of_the_mean_size": 7.9, "mean_absolute_difference_in_changes_between_members_as_percent_of_their_mean_size": 9.5}, "r²SCAN-D4 against ωB97M-V": {"on_each_member's_sign": {"agree": 4, "disagree": 0}, "on_each_pair's_order": {"agree": 5, "disagree": 0, "too_close_to_tell": 1}, "mean_difference": -3.7, "mean_absolute_difference_as_percent_of_the_mean_size": 4.7, "mean_absolute_difference_in_changes_between_members_as_percent_of_their_mean_size": 3.5}, "ωB97M(2) against ωB97M-V": {"on_each_member's_sign": {"agree": 4, "disagree": 0}, "on_each_pair's_order": {"agree": 5, "disagree": 0, "too_close_to_tell": 1}, "mean_difference": 0.9, "mean_absolute_difference_as_percent_of_the_mean_size": 1.1, "mean_absolute_difference_in_changes_between_members_as_percent_of_their_mean_size": 1.8}, "CCSD(T) against ωB97M-V": {"on_each_member's_sign": {"agree": 4, "disagree": 0}, "on_each_pair's_order": {"agree": 5, "disagree": 0, "too_close_to_tell": 1}, "mean_difference": 0.675, "mean_absolute_difference_as_percent_of_the_mean_size": 1.9, "mean_absolute_difference_in_changes_between_members_as_percent_of_their_mean_size": 3.7}}}, {"quantity": "the saddle point's enthalpy over the separate reactants at 298 K, in kJ/mol", "methods_and_checks": ["Single points, in Gaussian bases, on PBE0-D3(BJ) structures, with shared vibrational and spin–orbit terms. CCSD(T) is in a triple-zeta basis, with MP2's correction to quadruple zeta. A member may never have been made. The check that follows covers only the members that are marked as within it. A check on 9 measured activation energies (of β-hydride elimination from alkyls of B, Al and Ga, and of the decay of SiH4, Si2H6 and GeH4) missed its marks, as only 5 gave a saddle in PBE0. With ωB97M-V added for such saddles, 9 of the same cases give one, and ωB97M-V is off by a mean of 10 kJ/mol (6.3%), and most on Si2H6, whose saddle lies under its products. Its changes between like molecules are 83% off, and too few are clear for a verdict. Any complex of the two reactants isn't calculated here. Where a Lewis acid meets a base such as NH3 or H2O, the barrier from their complex can be higher by 100 kJ/mol or more."], "members": [{"member": "SiH2Me2 (X = H)", "ωB97M-V": 112.2, "PBE0-D3(BJ)": 108.0, "r²SCAN-D4": 95.6, "ωB97M(2)": 119.8, "CCSD(T)": 126.1}, {"member": "SiMe2Cl2 (X = Cl)", "ωB97M-V": 104.6, "PBE0-D3(BJ)": 105.2, "r²SCAN-D4": 98.4, "ωB97M(2)": 113.1, "CCSD(T)": 118.1}, {"member": "SiMe2(NMe2)2 (X = NMe2, dimethylamido)", "ωB97M-V": 7.6, "PBE0-D3(BJ)": 10.5, "r²SCAN-D4": 0.7, "ωB97M(2)": 9.6, "CCSD(T)": 14.9}, {"member": "SiMe2(OMe)2 (X = OMe, methoxo)", "ωB97M-V": 50.5, "PBE0-D3(BJ)": 51.6, "r²SCAN-D4": 43.9, "ωB97M(2)": 56.3, "CCSD(T)": 61.5}], "agreement": {"margin": 4.0, "all methods": {"on_each_member's_sign": {"agree": 3, "disagree": 0, "too_close_to_tell": 1}, "on_each_pair's_order": {"agree": 5, "disagree": 0, "too_close_to_tell": 1}}, "PBE0-D3(BJ) against ωB97M-V": {"on_each_member's_sign": {"agree": 4, "disagree": 0}, "on_each_pair's_order": {"agree": 5, "disagree": 0, "too_close_to_tell": 1}, "mean_difference": 0.1, "mean_absolute_difference_as_percent_of_the_mean_size": 3.2, "mean_absolute_difference_in_changes_between_members_as_percent_of_their_mean_size": 5.9}, "r²SCAN-D4 against ωB97M-V": {"on_each_member's_sign": {"agree": 3, "disagree": 0, "too_close_to_tell": 1}, "on_each_pair's_order": {"agree": 5, "disagree": 0, "too_close_to_tell": 1}, "mean_difference": -9.07, "mean_absolute_difference_as_percent_of_the_mean_size": 13.2, "mean_absolute_difference_in_changes_between_members_as_percent_of_their_mean_size": 8.6}, "ωB97M(2) against ωB97M-V": {"on_each_member's_sign": {"agree": 4, "disagree": 0}, "on_each_pair's_order": {"agree": 6, "disagree": 0}, "mean_difference": 5.97, "mean_absolute_difference_as_percent_of_the_mean_size": 8.7, "mean_absolute_difference_in_changes_between_members_as_percent_of_their_mean_size": 5.8}, "CCSD(T) against ωB97M-V": {"on_each_member's_sign": {"agree": 4, "disagree": 0}, "on_each_pair's_order": {"agree": 6, "disagree": 0}, "mean_difference": 11.4, "mean_absolute_difference_as_percent_of_the_mean_size": 16.6, "mean_absolute_difference_in_changes_between_members_as_percent_of_their_mean_size": 6.1}}}]}